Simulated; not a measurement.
{"formula": "MgIr4ZnGa2", "space_group": "P4/mmm", "property": "optical response and colour of a metal", "method": {"name": "r²SCAN", "program": "dft", "known_error": "In our tests on 21 metals, its reflectance near 633 nm missed the measured one by 4 percentage points in the median, but by 19 to 28 in copper, TiN and AuAl₂, and in an earlier test by 38 in VN."}, "notes": ["The spectrum is that of independent particles, without local fields or spin–orbit coupling. The free electrons' damping isn't calculated, but taken as 0.1 eV. The transitions between bands are smeared by 0.1 eV, and their lifetimes, which would smooth peaks and dips, are left out.", "A reflectance is a flat surface's at normal incidence, and the colour is that of its mirror reflection in daylight. They and ε are means over polarisations. The film is free-standing and has that mean ε, and the sunlight is AM1.5G. The sphere is far smaller than the wavelength, and a value for a range is a mean over photon energy. The dip is the lowest clear local minimum from 390 to 750 nm, and its place is only rough.", "The lowest plasmon is taken as the first energy at which ε₁ rises through zero with an ε₂ under 2, or under 5 if that zero is sharp. The strongest peak of energy loss can lie far higher. Over 8 eV ε₁ often grazes zero, so the plasmon can be many eV wide, and another zero could have counted. Its energy hasn't been tested against measurement."], "values": {"unscreened_plasma_energy_of_free_electrons_eV": 6.67, "least_unscreened_plasma_energy_over_polarisations_eV": 6.53, "polarisation_of_plasmon_and_onset": "none, as they are those of the mean ε", "lowest_plasmon_eV": 19.98, "interband_onset_eV": null, "reflectance_percent": {"450 nm": 45, "550 nm": 44, "633 nm": 42, "650 nm": 42}, "permittivity_at_633_nm": {"ε1": 2.8, "ε2": 12}, "dip_in_reflectance": {"wavelength_nm": 700, "reflectance_percent": 39}, "interband_ε2": {"0.5 eV": 44, "0.75 eV": 18, "1 eV": 8.7, "1.25 eV": 6.4, "1.5 eV": 6.4, "2 eV": 12, "3 eV": 13, "5 eV": 6.1}, "colour_CIELAB": {"L*": 72, "a*": 0, "b*": -2, "C*": 2}, "sunlight_absorbed_by_an_opaque_piece_percent": 40, "daylight_through_a_10_nm_film_percent": 33, "width_of_hyperbolic_range_eV": 0.0, "absorption_of_a_small_sphere_in_water_um2_per_um3": {"400 to 700 nm": 17, "700 to 1350 nm": 9.7}, "mean_interband_ε2_from_800_to_2500_nm": 14}, "structure": {"cell": {"a": 4.275, "c": 6.05}, "sites": [["Mg", "1a", 0, 0, 0], ["Ir", "4i", 0, 0.5, 0.2553], ["Zn", "1d", 0.5, 0.5, 0.5], ["Ga", "1b", 0, 0, 0.5], ["Ga", "1c", 0.5, 0.5, 0]], "relaxed_in": "r²SCAN", "starting_structure": "a calculated one from the Open Quantum Materials Database"}, "ground_state": {"method": "r²SCAN", "program": "dft", "energy_above_hull_meV_per_atom": 0, "magnetic_order": "none"}, "notes_on_the_results": {"notes": ["The free electrons' plasma energy is 6.67 eV (6.7 across c and 6.5 along c). The mean ε₁ first rises through zero at 1.70 eV, but with an ε₂ of 8.8 that is too damped to count as a plasmon. The lowest zero that is sharp, or has little loss, is the plasmon at 19.98 eV.", "Up to 8 eV, the mean ε₂ of the transitions between bands has local peaks of 14 at 2.8 eV and 9.0 at 6.6 eV. It is already over 1 at 0.3 eV, the lowest energy that is looked at, so no onset is given. A clear window, in which it stays under 1 just above the plasmon, is looked for only where the plasmon lies under 5 eV.", "Between 0.5 and 5 eV, a small sphere of it in water absorbs with its most prominent peak at 1.60 eV, where its cross-section for each volume is 22 μm² per μm³ and ε is −3.9 + 7.5i for the polarisation that absorbs most. By 5 eV that cross-section has risen further, to 62. The sphere's plasmon needs ε₁ near −3.5 and a small ε₂.", "From 4.14 eV to 4.20 eV, ε₁ is negative for one polarisation and positive for another. But to count as hyperbolic it has to be larger in size than ε₂ in both, and no such range is 0.05 eV wide. Within that stretch it comes nearest at 4.17 eV, where ε is 0.10 + 10i across c and −0.12 + 11i along c."]}, "run_times": {"this_property": ["r²SCAN single point with independent-particle optics (8 atoms, 490 k-points, 55 empty bands): 24 min on 4 vCPUs (AMD EPYC)."]}}